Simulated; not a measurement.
{"formula": "SrPd2P2", "space_group": "I4/mmm", "property": "optical response and colour of a metal", "method": {"name": "r²SCAN", "program": "dft", "known_error": "In our tests on 21 metals, its reflectance near 633 nm missed the measured one by 4 percentage points in the median, but by 19 to 28 in copper, TiN and AuAl₂, and in an earlier test by 38 in VN."}, "notes": ["The spectrum is that of independent particles, without local fields or spin–orbit coupling. The free electrons' damping isn't calculated, but taken as 0.1 eV. The transitions between bands are smeared by 0.1 eV, and their lifetimes, which would smooth peaks and dips, are left out.", "A reflectance is a flat surface's at normal incidence, and the colour is that of its mirror reflection in daylight. They and ε are means over polarisations. The film is free-standing and has that mean ε, and the sunlight is AM1.5G. The sphere is far smaller than the wavelength, and a value for a range is a mean over photon energy. The dip is the lowest clear local minimum from 390 to 750 nm, and its place is only rough.", "The lowest plasmon is taken as the first energy at which ε₁ rises through zero with an ε₂ under 2, or under 5 if that zero is sharp. The strongest peak of energy loss can lie far higher. Over 8 eV ε₁ often grazes zero, so the plasmon can be many eV wide, and another zero could have counted. Its energy hasn't been tested against measurement."], "caution": "The crystal's structure or ground state is in some doubt; see the notes after the results.", "structure": {"cell": {"a": 4.25, "c": 9.768}, "sites": [["Sr", "2a", 0, 0, 0], ["Pd", "4d", 0, 0.5, 0.25], ["P", "4e", 0, 0, 0.3862]], "relaxed_in": "r²SCAN", "starting_structure": "a measured one from the Crystallography Open Database"}, "values": {"unscreened_plasma_energy_of_free_electrons_eV": 4.95, "least_unscreened_plasma_energy_over_polarisations_eV": 4.39, "polarisation_of_plasmon_and_onset": "along c", "lowest_plasmon_eV": 14.69, "interband_onset_eV": null, "reflectance_percent": {"450 nm": 40, "550 nm": 39, "633 nm": 43, "650 nm": 41}, "permittivity_at_633_nm": {"ε1": 2.2, "ε2": 13}, "dip_in_reflectance": {"wavelength_nm": 690, "reflectance_percent": 39}, "interband_ε2": {"0.5 eV": 12, "0.75 eV": 9.2, "1 eV": 11, "1.25 eV": 13, "1.5 eV": 11, "2 eV": 13, "3 eV": 8.5, "5 eV": 6.4}, "colour_CIELAB": {"L*": 70, "a*": 3, "b*": 2, "C*": 4}, "sunlight_absorbed_by_an_opaque_piece_percent": 51, "daylight_through_a_10_nm_film_percent": 41, "width_of_hyperbolic_range_eV": 0.05, "absorption_of_a_small_sphere_in_water_um2_per_um3": {"400 to 700 nm": 19, "700 to 1350 nm": 11}, "mean_interband_ε2_from_800_to_2500_nm": 11}, "ground_state": {"method": "r²SCAN", "program": "dft", "energy_above_hull_meV_per_atom": 6, "magnetic_order": "none"}, "notes_on_the_results": {"notes": ["The free electrons' plasma energy is 4.95 eV (4.4 across c and 5.9 along c). The plasmon is given for light polarised along c, where the crystal conducts best. That polarisation's ε₁ first rises through zero at 3.52 eV, but with an ε₂ of 4.8 that is too damped to count as a plasmon. With such a loss a zero counts only if its width is under a fifth of its energy, and this one's is 0.85 eV. The lowest zero that is sharp, or has little loss, is the plasmon at 14.69 eV.", "Up to 8 eV, the mean ε₂ of the transitions between bands has local peaks of 13 at 1.2 eV, 13 at 2.0 eV, 9.2 at 3.2 eV and 7.2 at 4.7 eV. For light polarised along c, the ε₂ of the transitions between bands is already over 1 at 0.3 eV, the lowest energy that is looked at, so no onset is given. A clear window, in which it stays under 1 just above the plasmon, is looked for only where the plasmon lies under 5 eV.", "At 633 nm, by axis, ε is 4.4 + 10i across c and −2.1 + 18i along c. Depending on the polarisation, it reflects 37% across c and 54% along c, a contrast of 17 points.", "Between 0.5 and 5 eV, a small sphere of it in water absorbs with its most prominent peak at 3.96 eV, where its cross-section for each volume is 46 μm² per μm³ and ε is −0.50 + 4.9i for the polarisation that absorbs most. The sphere's plasmon needs ε₁ near −3.5 and a small ε₂.", "From 1.35 eV to 3.51 eV, ε₁ is negative for one polarisation and positive for another, and that is the widest of several such stretches. But to count as hyperbolic it has to be larger in size than ε₂ in both, and no such range is 0.05 eV wide. Within that stretch it comes nearest at 2.73 eV, where ε is 6.6 + 6.5i across c and −5.7 + 5.6i along c.", "The remaining notes are on the crystal's structure and ground state.", "Learned potentials relaxed some other structures of this formula and put them higher, and DFT didn't calculate them, so one may still be lower."]}, "run_times": {"this_property": ["r²SCAN single point with independent-particle optics (5 atoms, 800 k-points, 42 empty bands): 1.8 min on 4 vCPUs (AMD EPYC)."]}}